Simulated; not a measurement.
{"formula": "Cs2Ce2NpS6", "space_group": "C2/m", "property": "electric field gradients and quadrupole couplings", "method": {"name": "r²SCAN+rVV10", "program": "dft", "known_error": "In our tests on 74 crystals, none a known magnet or with a U, 83 quadrupole couplings lay typically 10% from the measured ones, but small ones can be far off, and in four salts with nearly degenerate d orbitals Fe's Mössbauer splittings were mostly 1.6 to 3 times too large."}, "notes": ["The gradients are for atoms at rest. Vzz is the tensor's principal value of largest size. A coupling is the size of eQVzz/h, for the isotope's tabulated quadrupole moment Q (Stone, IAEA, INDC(NDS)-0833, 2021). A site's number counts its element's sites in the structure's order.", "Spin–orbit coupling is left out, which can move the gradients at and beside Ce and Np. In our tests it moved some heavy elements' by next to nothing, and Bi's in Bi₂Se₃ by over half.", "The gradients are those of the magnetic state, whose order, uneven filling of the orbitals or slight distortion can give a site a gradient or an asymmetry that the structure's symmetry forbids. Where it makes a site's atoms differ, the largest is given. An NQR line leaves out the hyperfine field of that order, which would split it.", "The remaining notes are on the crystal's structure and ground state.", "r²SCAN leaves the 4f electron of trivalent Ce at the Fermi level, which can make an insulator a metal. A partly filled 4f shell has several states in r²SCAN, and a calculation can end in one that is up to 0.1 eV per atom above the lowest.", "A partly filled 5f shell has several states in r²SCAN, and a calculation can end in one that is up to 0.1 eV per atom above the lowest, with another gap and another ranking of the magnetic orders.", "The ground state's moments on neptunium are the spins alone, without the orbital moments that spin–orbit coupling brings. The real moments on neptunium, and their order, may be quite different, or they may vanish.", "r²SCAN puts the filled 5f levels of neptunium too high and the empty ones too low, so the real gap may be much wider than r²SCAN's.", "r²SCAN+rVV10 can choose the wrong magnetic order, or give one to a crystal that really has none."], "caution": "Some of these results are doubtful; see the notes after them.", "values": {"sites": {"Cs": {"Vzz_1e21_V_per_m2": -11.6, "asymmetry": 0.1, "isotope": "133Cs", "quadrupole_coupling_size_MHz": 0.964, "highest_NQR_line_MHz": 0.206}, "Ce": {"Vzz_1e21_V_per_m2": null}, "Np": {"Vzz_1e21_V_per_m2": null}, "S1": {"Vzz_1e21_V_per_m2": 0.39, "asymmetry": 0.91, "Vzz_axis": "at 22° to its shortest bond (to Np)", "isotope": "33S", "quadrupole_coupling_size_MHz": 0.661, "highest_NQR_line_MHz": 0.373}, "S2": {"Vzz_1e21_V_per_m2": 0.63, "asymmetry": 0.65, "Vzz_axis": "towards a neighbouring Np", "isotope": "33S", "quadrupole_coupling_size_MHz": 1.05, "highest_NQR_line_MHz": 0.561}}}, "structure": {"cell": {"a": 7.218, "b": 12.432, "c": 8.489, "beta": 106.76}, "sites": [["Cs", "4g", 0, 0.1704, 0], ["Ce", "4h", 0, 0.3341, 0.5], ["Np", "2c", 0, 0, 0.5], ["S", "4i", 0.2557, 0, 0.3197], ["S", "8j", 0.2203, 0.1607, 0.6798]], "relaxed_in": "r²SCAN+rVV10", "starting_structure": "a calculated one from the Alexandria database"}, "ground_state": {"method": "r²SCAN+rVV10", "program": "dft", "energy_above_hull_meV_per_atom": 10, "magnetic_order": "ferromagnetic", "kind_of_order_is_decided_in_this_method": false}, "notes_on_the_results": {"notes": ["In 10²¹ V/m², Vzz comes out as +7.49 (asymmetry 0.03) at Ce and +15.4 (asymmetry 0.16) at Np. That isn't given as a value, since the f shell may be partly filled, and this calculation can't be relied on for which of its orbitals are filled.", "By Löwdin's projections, S1's p orbital along the axis of Vzz holds 1.56 electrons, and the two across it 1.56 each on average; S2's p orbital along the axis of Vzz holds 1.54 electrons, and the two across it 1.57 each on average. These counts move charge from anions to cations, so they compare only between sites with like neighbours, and to about 0.03 electron. In our tests an imbalance of under 0.2 electron followed the gradient poorly.", "Where the asymmetry is near 1, Vzz's sign and axis say little.", "The remaining notes are on the crystal's structure and ground state.", "The magnetic order is undecided, since the lowest states are too close to rank with confidence."]}, "run_times": {"this_property": ["r²SCAN+rVV10 single point with electric field gradients (11 atoms, 144 k-points, spin-polarised): 2.3 min on 16 vCPUs (Intel Xeon).", "r²SCAN+rVV10 single point (11 atoms, 144 k-points, spin-polarised): 2.4 min on 16 vCPUs (Intel Xeon).", "Together these used 75 vCPU-minutes."]}}